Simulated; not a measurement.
{"material": "amorphous SiO₂/largely crystalline HfO₂ with an oxide layer of 75% Th and 25% Ba", "family": "dipole layers between amorphous silica and largely crystalline hafnia", "design": {"dopant": "Th", "codopant": "Ba", "share": 25}, "added_cations_1e14_per_cm2": {"Ba": 1.81, "Th": 5.44}, "method": "Learned potentials made this structure. NEP89 quenched the two films, and PET-MAD relaxed them, and then, with every mass set to 25 u, melted the middle of the stack at 5000 K, held it at 3200 K for 4.5 ps, cooled it to 1400 K in 9 ps and then to 100 K, and relaxed it. r²SCAN at 500 eV (PAW, Γ point, dipole correction) then relaxed it for up to 12 steps, towards 0.12 eV/Å. Atoms tagged 0 stayed where the potentials put them, and those tagged 2 moved as one body. The undoped stacks' and crystalline oxides' values were calculated beforehand in the DFT code, with the same PAW files. A threshold shift is the vacuum step of a blank, which is the same stack with a layer of HfO₂, less this stack's.", "check_against_measurements": "This method missed its check: for six elements, differences between mean shifts were 0.32 V off, where 0.25 was allowed and predicting no change gives 0.44. That supports a large change's direction, and not its size. The other quantities are unchecked. No measured shift was compared for Ba. No measured shift was compared for Th.", "limits": "There is no silicon channel, gate metal or fixed charge, and the layer was put at the interface by hand. The potentials have no explicit long-range electrostatics. PET-MAD's energies favour large dipoles more than r²SCAN's do, so it probably exaggerates differences between layers. The slab's free faces can set its gap. The melt's height is fixed by an assumed volume for each oxide, which the added thickness mostly repeats.", "note": "This is one small glass. Its step scatters from glass to glass by 0.6 to 1.2 V, depending on the layer, so only the mean of many is a prediction. A state's shares are as the DFT code divides it among the atoms, and another division would give other shares.", "zero_of_the_shifts": "The blank only adds HfO₂ to HfO₂, which should shift nothing, yet its vacuum step lies 0.26 ± 0.05 V from that of the stack with no layer, for an unknown cause. So the zero of these shifts is unsure by about that much, and those from the blank were mostly more negative than the measured ones.", "threshold_shift_of_all_cells_V": {"mean": -0.793, "standard_error": 0.072, "cells": 128, "mean_from_the_stack_with_no_layer": -0.529}, "r2SCAN": {"vacuum_step_hafnia_less_silica_eV": -0.399, "slab_gap_eV": 4.127, "highest_filled_state_shares": {"O": 0.95, "Si": 0.0, "Hf": 0.05, "Th": 0.0, "Ba": 0.0}, "lowest_empty_state_shares": {"O": 0.44, "Si": 0.02, "Hf": 0.35, "Th": 0.17, "Ba": 0.01}, "threshold_shift_V": -1.172, "largest_force_left_eV_per_angstrom": 0.105, "dopants": {"Ba": {"effective_coordination_number": 4.14, "oxygen_bond_angstrom": 2.606, "share_of_its_oxygens_on_Si": 0.78, "share_of_its_oxygens_on_Hf": 0.22}, "Th": {"effective_coordination_number": 5.62, "oxygen_bond_angstrom": 2.35, "share_of_its_oxygens_on_Si": 0.43, "share_of_its_oxygens_on_Hf": 0.63}}, "Si_O_Si_bridges": 39, "oxygens_on_one_Si": 18, "O_O_bonds": 0}, "structure_from_the_learned_potentials": {"cell_angstrom": [10.5, 10.5, 30.0], "elements": "O Si Si O O Si Si O O Si O O O O O O Si Si O O O O O Si O O O O O Si O O Si Si Si O O O O O Si O Si O O Si O Si O O O O O O Si Si Si O Si O Si O O O O O Si Si Si O O O O O O O Hf O O Hf Hf O Hf O Hf O O Hf O O O Hf O O Hf O Hf O O Hf O O O O Hf O O O Hf Hf O O O Hf O Hf O Hf O O O Hf O Hf O Hf O O O Hf O O Hf O O Hf O Hf O O O Hf O O Th O O Th Ba O O O O Th O O O O Ba O Th O O Th O Th", "tags": "0111011010010010000011001111000001011000110100110100011000110100110110001221211212112121121222211112112222122112222121112112211212111221221121221111111111111111111111", "positions_angstrom": [[3.617, 1.126, 7.542], [1.286, 1.466, 10.922], [6.534, 1.413, 11.064], [7.767, 0.817, 10.194], [2.63, 7.328, 5.716], [9.11, 8.238, 12.41], [7.094, 4.915, 16.005], [6.095, 4.151, 5.953], [0.262, 8.357, 12.369], [1.507, 3.139, 6.338], [9.418, 0.23, 6.17], [1.926, 8.146, 10.261], [2.141, 4.634, 6.1], [0.182, 6.115, 6.162], [6.207, 2.875, 10.335], [10.441, 2.784, 6.006], [6.279, 2.517, 6.143], [1.749, 6.162, 6.492], [7.219, 9.412, 7.021], [8.988, 1.961, 8.092], [0.164, 4.708, 13.596], [7.099, 1.388, 12.647], [2.459, 2.173, 5.442], [8.832, 9.543, 7.122], [8.455, 4.55, 18.434], [4.943, 7.29, 11.46], [8.592, 6.974, 13.282], [5.746, 9.762, 13.577], [9.32, 8.074, 6.726], [2.61, 7.685, 8.811], [4.846, 8.746, 6.483], [6.202, 2.205, 7.742], [6.778, 5.261, 6.943], [0.207, 8.974, 17.125], [9.443, 6.507, 7.098], [10.395, 1.281, 10.148], [5.153, 0.604, 11.129], [1.699, 2.822, 7.933], [9.465, 6.393, 8.729], [7.808, 2.2, 5.691], [1.674, 8.882, 11.746], [6.903, 6.337, 10.101], [3.26, 8.761, 6.259], [8.78, 7.938, 10.834], [5.09, 1.649, 5.426], [9.194, 1.832, 6.468], [2.626, 1.654, 9.976], [7.192, 0.018, 13.636], [9.324, 9.931, 8.621], [9.142, 5.285, 11.079], [3.969, 6.852, 9.125], [2.619, 8.9, 7.737], [6.53, 4.688, 8.443], [1.645, 0.028, 11.625], [5.734, 7.246, 17.489], [3.077, 2.262, 8.569], [6.088, 8.315, 7.389], [6.265, 6.781, 6.898], [8.529, 6.476, 10.133], [1.293, 2.656, 11.947], [3.602, 1.123, 5.912], [6.63, 3.476, 16.595], [8.343, 5.433, 6.599], [1.749, 6.509, 8.099], [8.404, 9.587, 13.016], [8.687, 5.154, 15.704], [5.746, 3.326, 8.82], [9.097, 0.881, 9.3], [5.445, 7.17, 9.995], [5.972, 8.356, 9.021], [3.092, 10.142, 5.409], [4.138, 3.494, 8.67], [3.367, 2.504, 17.458], [0.329, 8.036, 22.568], [0.378, 9.787, 24.522], [4.78, 6.131, 18.189], [1.744, 9.785, 23.048], [8.865, 1.04, 19.092], [3.348, 5.234, 15.753], [6.993, 2.778, 23.066], [2.825, 9.547, 19.512], [5.581, 1.033, 22.578], [9.4, 6.066, 17.506], [9.268, 9.754, 17.29], [9.584, 4.529, 24.158], [4.258, 0.75, 15.463], [8.436, 9.783, 24.588], [0.739, 4.624, 20.44], [0.627, 4.853, 16.68], [8.104, 4.528, 22.779], [6.668, 5.887, 20.739], [6.993, 6.279, 23.066], [3.179, 9.783, 24.582], [8.438, 6.282, 24.588], [1.744, 2.784, 23.045], [6.877, 10.05, 20.735], [8.069, 9.544, 19.106], [4.366, 2.591, 13.374], [1.523, 9.843, 20.967], [6.996, 9.78, 23.061], [1.066, 8.651, 18.569], [3.488, 10.122, 17.648], [5.623, 2.778, 24.538], [5.577, 4.528, 22.58], [1.742, 6.285, 23.047], [2.859, 8.035, 22.764], [9.526, 5.896, 20.86], [8.107, 8.03, 22.774], [9.583, 8.031, 24.158], [8.136, 4.465, 20.369], [0.452, 6.024, 18.859], [5.578, 8.024, 22.579], [8.437, 2.778, 24.591], [9.585, 1.032, 24.157], [5.623, 6.277, 24.538], [0.426, 3.498, 15.232], [0.327, 4.534, 22.566], [5.945, 1.261, 20.298], [8.926, 7.628, 18.88], [2.087, 2.358, 15.095], [0.38, 2.784, 24.523], [3.112, 2.515, 19.442], [6.366, 8.553, 18.218], [4.326, 4.532, 24.16], [5.622, 9.781, 24.529], [5.236, 10.099, 16.786], [1.663, 6.381, 21.019], [2.861, 1.033, 22.762], [1.708, 2.762, 20.921], [4.326, 8.031, 24.16], [9.593, 9.567, 20.467], [9.09, 2.794, 14.792], [10.498, 1.054, 20.349], [2.857, 4.537, 22.764], [0.379, 6.282, 24.524], [2.002, 1.084, 16.741], [0.332, 1.038, 22.566], [4.327, 1.031, 24.158], [9.811, 3.138, 20.386], [1.497, 1.023, 18.887], [8.11, 1.031, 22.771], [10.484, 7.687, 20.354], [3.18, 2.784, 24.574], [3.18, 6.286, 24.579], [2.32, 6.166, 17.441], [4.808, 3.266, 20.051], [4.93, 8.074, 16.311], [8.542, 4.766, 13.268], [1.326, 4.999, 11.264], [6.948, 6.318, 16.884], [2.581, 4.592, 19.234], [3.587, 7.769, 19.731], [2.878, 8.762, 12.8], [8.438, 1.692, 16.812], [7.324, 0.381, 15.246], [0.155, 2.027, 16.776], [7.142, 2.76, 20.958], [6.386, 0.687, 18.165], [4.804, 7.17, 13.803], [6.355, 4.983, 14.552], [4.384, 3.249, 15.422], [0.124, 7.462, 16.533], [1.167, 9.864, 16.187], [3.914, 0.519, 12.964], [4.025, 0.697, 20.048], [4.483, 5.709, 20.473]]}, "structure_after_r2SCAN": {"cell_angstrom": [10.5, 10.5, 30.0], "elements": "O Si Si O O Si Si O O Si O O O O O O Si Si O O O O O Si O O O O O Si O O Si Si Si O O O O O Si O Si O O Si O Si O O O O O O Si Si Si O Si O Si O O O O O Si Si Si O O O O O O O Hf O O Hf Hf O Hf O Hf O O Hf O O O Hf O O Hf O Hf O O Hf O O O O Hf O O O Hf Hf O O O Hf O Hf O Hf O O O Hf O Hf O Hf O O O Hf O O Hf O O Hf O Hf O O O Hf O O Th O O Th Ba O O O O Th O O O O Ba O Th O O Th O Th", "tags": "0111011010010010000011001111000001011000110100110100011000110100110110001221211212112121121222211112112222122112222121112112211212111221221121221111111111111111111111", "positions_angstrom": [[3.617, 1.126, 7.542], [1.296, 1.492, 10.935], [6.572, 1.434, 11.031], [7.792, 0.832, 10.164], [2.63, 7.328, 5.716], [9.232, 8.266, 12.393], [7.435, 5.073, 15.849], [6.095, 4.151, 5.953], [0.38, 8.37, 12.385], [1.507, 3.139, 6.338], [9.418, 0.23, 6.17], [1.955, 8.174, 10.251], [2.141, 4.634, 6.1], [0.182, 6.115, 6.162], [6.224, 2.889, 10.319], [10.441, 2.784, 6.006], [6.279, 2.517, 6.143], [1.749, 6.162, 6.492], [7.219, 9.412, 7.021], [8.988, 1.961, 8.092], [0.438, 4.922, 13.368], [7.209, 1.441, 12.58], [2.459, 2.173, 5.442], [8.832, 9.543, 7.122], [8.79, 4.879, 18.124], [4.904, 7.051, 11.412], [8.656, 7.02, 13.23], [5.914, 9.807, 13.524], [9.32, 8.074, 6.726], [2.61, 7.685, 8.811], [4.846, 8.746, 6.483], [6.202, 2.205, 7.742], [6.778, 5.261, 6.943], [0.649, 9.229, 16.783], [9.443, 6.507, 7.098], [10.425, 1.27, 10.134], [5.231, 0.573, 11.077], [1.699, 2.822, 7.933], [9.465, 6.393, 8.729], [7.808, 2.2, 5.691], [1.775, 8.919, 11.753], [6.974, 6.383, 10.077], [3.26, 8.761, 6.259], [8.886, 7.981, 10.815], [5.09, 1.649, 5.426], [9.194, 1.832, 6.468], [2.64, 1.678, 9.985], [7.341, 0.079, 13.543], [9.324, 9.931, 8.621], [9.271, 5.321, 10.985], [3.969, 6.852, 9.125], [2.619, 8.9, 7.737], [6.53, 4.688, 8.443], [1.679, 0.066, 11.641], [6.096, 7.483, 17.225], [3.077, 2.262, 8.569], [6.088, 8.315, 7.389], [6.265, 6.781, 6.898], [8.59, 6.527, 10.128], [1.261, 2.716, 11.917], [3.602, 1.123, 5.912], [6.987, 3.632, 16.437], [8.343, 5.433, 6.599], [1.749, 6.509, 8.099], [8.57, 9.663, 12.958], [9.019, 5.242, 15.496], [5.746, 3.326, 8.82], [9.124, 0.882, 9.294], [5.464, 7.126, 9.965], [5.972, 8.356, 9.021], [3.092, 10.142, 5.409], [4.138, 3.494, 8.67], [3.762, 2.812, 17.12], [0.764, 8.322, 22.219], [0.813, 10.073, 24.174], [5.205, 6.316, 17.918], [2.179, 10.072, 22.699], [9.299, 1.3, 18.779], [3.729, 5.444, 15.361], [7.428, 3.065, 22.718], [3.286, 9.813, 19.181], [6.016, 1.32, 22.229], [9.832, 6.312, 17.157], [9.722, 10.026, 16.972], [10.02, 4.816, 23.81], [4.574, 0.992, 15.21], [8.872, 10.069, 24.239], [1.168, 4.89, 20.094], [1.017, 5.086, 16.306], [8.539, 4.815, 22.431], [7.106, 6.19, 20.436], [7.428, 6.566, 22.717], [3.614, 10.07, 24.234], [8.874, 6.569, 24.239], [2.179, 3.071, 22.697], [7.323, 10.314, 20.422], [8.511, 9.782, 18.799], [4.648, 2.681, 13.071], [1.962, 10.144, 20.616], [7.431, 10.067, 22.713], [1.528, 8.905, 18.214], [3.926, 10.433, 17.358], [6.058, 3.065, 24.19], [6.012, 4.814, 22.231], [2.178, 6.572, 22.699], [3.294, 8.322, 22.415], [9.974, 6.173, 20.513], [8.542, 8.317, 22.426], [10.018, 8.318, 23.809], [8.554, 4.759, 20.058], [0.873, 6.26, 18.492], [6.014, 8.311, 22.231], [8.872, 3.065, 24.243], [10.02, 1.318, 23.808], [6.058, 6.563, 24.19], [0.813, 3.655, 14.911], [0.762, 4.82, 22.218], [6.374, 1.516, 19.995], [9.37, 7.892, 18.533], [2.47, 2.537, 14.755], [0.815, 3.071, 24.175], [3.548, 2.797, 19.109], [6.804, 8.79, 17.877], [4.761, 4.819, 23.812], [6.057, 10.067, 24.18], [5.696, 10.317, 16.482], [2.103, 6.668, 20.662], [3.296, 1.319, 22.413], [2.131, 3.022, 20.581], [4.761, 8.318, 23.812], [10.043, 9.828, 20.131], [9.452, 2.902, 14.494], [10.955, 1.315, 20.024], [3.292, 4.824, 22.415], [0.814, 6.569, 24.176], [2.437, 1.316, 16.461], [0.767, 1.325, 22.217], [4.762, 1.318, 23.81], [10.238, 3.434, 20.011], [1.926, 1.301, 18.551], [8.545, 1.318, 22.423], [10.927, 7.95, 20.01], [3.615, 3.07, 24.226], [3.615, 6.572, 24.231], [2.719, 6.363, 17.068], [5.218, 3.568, 19.744], [5.168, 8.296, 16.142], [8.779, 4.757, 13.124], [1.513, 5.083, 11.072], [7.275, 6.582, 16.513], [2.989, 4.853, 18.9], [4.098, 8.077, 19.407], [3.043, 8.825, 12.725], [8.85, 1.906, 16.583], [7.481, 0.493, 15.143], [0.559, 2.279, 16.491], [7.565, 3.041, 20.611], [6.813, 0.897, 17.888], [5.186, 7.259, 13.726], [6.667, 5.042, 14.387], [4.767, 3.427, 15.082], [0.52, 7.722, 16.186], [1.61, 10.114, 15.835], [4.003, 0.598, 12.926], [4.458, 0.986, 19.729], [4.901, 5.975, 20.179]]}, "run_times": ["melt and quench of 2 cells with the learned potential PET-MAD, 64 runs (166 atoms): 2,287 to 4,981 s each on 4 vCPUs (AMD EPYC, Intel Xeon).", "r²SCAN relaxation, 128 runs (166 atoms): 161 to 1,592 s each on 16 vCPUs (AMD EPYC, Intel Xeon).", "HSE06 single point, 4 runs (166 atoms): 442 to 631 s each on 16 vCPUs (AMD EPYC)."]}